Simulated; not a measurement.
{"property": "core-level binding energies and their shifts (XPS)", "surface": "Mo(110), with half a layer of O in threefold hollows (2×1)", "species": "AlMe2(OiPr) (isopropoxodimethylaluminium), adsorbed whole. Its Al is bonded to 1 O of the surface; its O is bonded to 2 Mo of the surface.", "structure_from": "r²SCAN+rVV10 in our DFT code relaxed it, after a search with a learned potential. It's the lowest structure found in which the adsorbate stays whole, but the search also met a lower product of a reaction. In that functional it lies at -2.54 eV from the clean slab and the free adsorbate.", "series": ["Core levels after adsorption of compounds of Al on Mo(110), with half a layer of O in threefold hollows (2×1), changing the ligands", "Core levels after adsorption of AlMe2(OiPr) on metals with adsorbed O, changing the metal, with its usual cover of O", "Core levels after adsorption of AlMe2(OiPr) on the metals, nitrides and oxides that meet in selective deposition, changing the surface"], "slab": "The slab was cut from the bulk crystal, with 4 atomic layers. The lowest 2 are held at the bulk's places. Here its cell has 64 Mo, 9 O, Al, 5 C and 13 H in all, on 1.12 nm², which makes 0.89 of the added species per nm². The pattern of O is borrowed from W(110).", "definition": "A binding energy is the energy that takes one electron out of that atom's core shell, with the other electrons relaxed and the nuclei held, as in the main line of an X-ray photoelectron spectrum (XPS). It counts from the Fermi level. For a shift from a gas, the clean face's work function is added. A shift is this line less the other, so that a positive one is a higher binding energy. Its initial-state part is the change in the depth of the shell's Kohn–Sham level without a hole, and its final-state part is the rest, which is negative where the hole is better screened. Satellites, multiplets and vibrations are left out.", "method": "Plane-wave PAW DFT in VASP 6.6.1, in r²SCAN, RPBE and PBEsol, all on that one structure, with a cutoff of 450 eV, real-space projectors, Gaussian smearing of 0.15 eV, a Γ-centred 3×3 mesh, and the Coulomb kernel cut off across the vacuum. The PAW files are Mo_sv, O, Al_GW, C and H. Each energy is the difference of two self-consistent total energies, with and without the hole (ΔSCF). The hole is spherical and has no spin, and the rest of the core is frozen. The runs have no spin. The electron goes to the Fermi level. Our own classical correction, for a charge and its mirror image with the calculated dipole, takes out the repulsion of the hole's periodic images. Charges are Bader's, from critic2, and count the hole's own. They're only a rough guide to a shift, since a hole makes its atom's basin swell, and the border between two atoms of one element moves easily. So a species' gain of Bader electrons overstates what the hole draws from the slab, most of all where its atom is bonded to the surface. A bond here is a distance within about 0.4 Å of the sum of two covalent radii.", "scale": "The calculation gives only differences, so each functional is made to match one measured line of each element, which no shift depends on: Al 2p3/2 at 72.7 eV from the Fermi level in aluminium (as given by Preobrajenski et al., 2021); O 1s at 539.9 eV in H2O gas (as given by Ozaki et al., 2016); C 1s at 290.84 eV in CH4 gas (as given by Wang and Chong, 2025); Mo 3d5/2 at 227.9 eV from the Fermi level in molybdenum (as given by the X-Ray Data Booklet).", "known_errors": "Our lab check was on faces of metals, clean and with atoms or small molecules. r²SCAN missed 19 measured shifts of the substrate's own top atoms by 0.07 eV on average, or 20% of their mean size (RPBE by 0.06 eV and PBEsol by 0.06 eV), and by 0.1 at most, and had the right sign in 15 of the 15 of 0.2 eV or more. It missed 34 binding energies by 0.20 eV on average, or 0.05% (RPBE by 0.26 eV and PBEsol by 0.27 eV), and by 0.7 at most. In a change of those from one species or surface to another it missed by 0.29 eV, or 23% of the changes' mean size. That met our own marks. It had no case like this one, with such a species on this sort of substrate, so these values' errors may be larger. The scale of Al is set in a metallic crystal, and carries over to other materials less well. On such scales r²SCAN's binding energies of gases were off from measurements by -0.1 to +0.1 eV for Sn, -1.2 to -0.3 eV for Ti, -1.1 to -0.3 eV for Cr, +0.3 to +0.4 eV for Fe and +0.2 to +0.9 eV for Co (at most 0.3%), and no other element was tested. A distance between such a line and another element's has that error too, and shifts between like compounds should be surer. On the molecules by which we chose the PAW files, r²SCAN's shifts differed on average from those of all-electron PySCF, whose whole core relaxes, by 0.15 eV for Al (6%; 6 molecules; 0.09 eV in the final-state part alone), 0.03 eV for O (2%; 8 molecules; 0.05 eV in the final-state part alone), 0.05 eV for C (1%; 10 molecules; 0.03 eV in the final-state part alone) and 0.17 eV for Mo (3%; 4 molecules; 0.04 eV in the final-state part alone). In tests on Al, Cu or Ru, a line moved by 0.02 eV on average and 0.07 at most with the holes twice as far apart, at the same coverage (6 holes, in PBEsol); by 0.01 eV on average and 0.02 at most with a finer k-mesh (6 holes, in PBEsol); by 0.04 eV on average and 0.14 at most with a cutoff of 600 eV and exact projectors (6 holes, in r²SCAN). At the top of a tall species the holes' distance moved one by 0.11 eV. No thicker slab of a metal was tested. No shift of a surface species from a free molecule was checked against measurements, and such a one also has the error of the face's vacuum level. The lines are for this coverage, and include the field of the species in the other cells. In three PBEsol tests outside metals, a quarter of the coverage moved a line by 0.14 to 0.37 eV, or 14 to 27% of the species' change to the vacuum level. A line also depends on its structure: bonds 0.02 Å shorter moved one molecule's Hf 4f by 0.22 eV.", "substrate": {"about": "Its own lines are of a hole in a supercell of 64 atoms of the bulk crystal, at the slab's calculated lattice. The scales' crystals have lattices of their own, so even a pure metal's line can differ a little from the one that sets its scale.", "binding_energy_eV": {"Mo 3d5/2": {"r²SCAN": 227.9, "RPBE": 227.9, "PBEsol": 227.9}}, "clean_face's_work_function_eV": {"r²SCAN": 5.09, "RPBE": 4.9, "PBEsol": 5.16}, "work_function_with_the_species_in_r²SCAN_eV": 4.53}, "lines": [{"line": "Al 2p3/2", "atom": "Al1", "which_is": "Al in AlMe2(OiPr), bonded to O and 2 C, and to O of the surface", "atoms_like_it_with_itself": 1, "bond_lengths_ang": {"O": [1.91], "C": [1.95, 1.97], "surface O": [1.85]}, "height_over_the_clean_face's_outermost_heavy_atom_ang": 1.7, "binding_energy_eV": {"r²SCAN": 73.19, "RPBE": 73.24, "PBEsol": 73.09}, "shifts": [{"from": "free AlMe2(OiPr)'s Al bonded to O and 2 C", "eV": {"r²SCAN": -1.15, "RPBE": -1.2, "PBEsol": -1.13}, "initial-state_part_in_r²SCAN_eV": 0.83, "final-state_part_in_r²SCAN_eV": -1.98}], "in_r²SCAN": {"bader_charge_without_and_with_the_hole_e": [2.35, 2.54], "species'_gain_of_bader_electrons_with_the_hole": 0.37, "correction_for_the_hole's_images_already_included_eV": -0.09}}, {"line": "O 1s", "atom": "O2", "which_is": "O in AlMe2(OiPr), bonded to C and Al, and to 2 Mo of the surface", "atoms_like_it_with_itself": 1, "bond_lengths_ang": {"C": [1.49], "Al": [1.91], "surface Mo": [2.29, 2.34]}, "height_over_the_clean_face's_outermost_heavy_atom_ang": 0.9, "binding_energy_eV": {"r²SCAN": 531.7, "RPBE": 531.69, "PBEsol": 531.84}, "shifts": [{"from": "free AlMe2(OiPr)'s O bonded to C and Al", "eV": {"r²SCAN": 0.0, "RPBE": -0.11, "PBEsol": 0.08}, "initial-state_part_in_r²SCAN_eV": 2.76, "final-state_part_in_r²SCAN_eV": -2.76}], "in_r²SCAN": {"bader_charge_without_and_with_the_hole_e": [-1.29, -0.8], "species'_gain_of_bader_electrons_with_the_hole": 0.38, "correction_for_the_hole's_images_already_included_eV": -0.04}}, {"line": "C 1s", "atom": "C3", "which_is": "C in AlMe2(OiPr), bonded to H, O and 2 C", "atoms_like_it_with_itself": 1, "bond_lengths_ang": {"H": [1.09], "O": [1.49], "C": [1.51, 1.51]}, "height_over_the_clean_face's_outermost_heavy_atom_ang": 1.8, "binding_energy_eV": {"r²SCAN": 286.12, "RPBE": 286.07, "PBEsol": 286.09}, "shifts": [{"from": "free AlMe2(OiPr)'s C bonded to H, O and 2 C", "eV": {"r²SCAN": -0.69, "RPBE": -0.81, "PBEsol": -0.69}, "initial-state_part_in_r²SCAN_eV": 1.39, "final-state_part_in_r²SCAN_eV": -2.08}], "in_r²SCAN": {"bader_charge_without_and_with_the_hole_e": [0.38, -0.65], "species'_gain_of_bader_electrons_with_the_hole": 0.36, "correction_for_the_hole's_images_already_included_eV": -0.08}}, {"line": "C 1s", "atom": "C4", "which_is": "C in AlMe2(OiPr), bonded to 3 H and Al", "atoms_like_it_with_itself": 2, "bond_lengths_ang": {"H": [1.09, 1.09, 1.1], "Al": [1.95]}, "height_over_the_clean_face's_outermost_heavy_atom_ang": 3.0, "doubt": "With a hole in every cell the work function is under 2 eV, so the species probably draws too many electrons. In one such test, putting the holes twice as far apart cut those by 30%, and the line by 0.11 eV.", "binding_energy_eV": {"r²SCAN": 283.35, "RPBE": 283.47, "PBEsol": 283.43}, "shifts": [{"from": "free AlMe2(OiPr)'s C bonded to 3 H and Al", "eV": {"r²SCAN": -1.14, "RPBE": -1.2, "PBEsol": -1.1}, "initial-state_part_in_r²SCAN_eV": 0.34, "final-state_part_in_r²SCAN_eV": -1.48}], "in_r²SCAN": {"bader_charge_without_and_with_the_hole_e": [-0.75, -1.35], "species'_gain_of_bader_electrons_with_the_hole": 0.25, "correction_for_the_hole's_images_already_included_eV": -0.26}}, {"line": "C 1s", "atom": "C5", "which_is": "C in AlMe2(OiPr), bonded to 3 H and C", "atoms_like_it_with_itself": 2, "bond_lengths_ang": {"H": [1.09, 1.09, 1.09], "C": [1.51]}, "height_over_the_clean_face's_outermost_heavy_atom_ang": 2.3, "binding_energy_eV": {"r²SCAN": 284.48, "RPBE": 284.53, "PBEsol": 284.44}, "shifts": [{"from": "free AlMe2(OiPr)'s C bonded to 3 H and C", "eV": {"r²SCAN": -0.72, "RPBE": -0.82, "PBEsol": -0.73}, "initial-state_part_in_r²SCAN_eV": 1.15, "final-state_part_in_r²SCAN_eV": -1.87}], "in_r²SCAN": {"bader_charge_without_and_with_the_hole_e": [0.01, -1.12], "species'_gain_of_bader_electrons_with_the_hole": 0.29, "range_of_the_like_atoms'_initial-state_shifts_from_this_one_eV": [0.0, 0.07], "correction_for_the_hole's_images_already_included_eV": -0.13}}, {"line": "Mo 3d5/2", "atom": "Mo6", "which_is": "surface Mo bonded to 2 O and 10 Mo, and to O of the species", "atoms_like_it_with_itself": 1, "bond_lengths_ang": {"O": [2.04, 2.17], "Mo": "2.56 to 3.20", "species O": [2.29]}, "height_over_the_clean_face's_outermost_heavy_atom_ang": -1.1, "binding_energy_eV": {"r²SCAN": 228.38, "RPBE": 228.33, "PBEsol": 228.34}, "shifts": [{"from": "the substrate's own line", "eV": {"r²SCAN": 0.48, "RPBE": 0.43, "PBEsol": 0.44}, "initial-state_part_in_r²SCAN_eV": 0.57, "final-state_part_in_r²SCAN_eV": -0.09}], "in_r²SCAN": {"bader_charge_without_and_with_the_hole_e": [0.71, 0.25], "correction_for_the_hole's_images_already_included_eV": 0.0}}, {"line": "O 1s", "atom": "O7", "which_is": "surface O bonded to 3 Mo, and to Al of the species", "atoms_like_it_with_itself": 1, "bond_lengths_ang": {"Mo": [2.07, 2.13, 2.17], "species Al": [1.85]}, "height_over_the_clean_face's_outermost_heavy_atom_ang": 0.1, "binding_energy_eV": {"r²SCAN": 530.88, "RPBE": 530.9, "PBEsol": 531.13}, "in_r²SCAN": {"bader_charge_without_and_with_the_hole_e": [-1.32, -0.87], "correction_for_the_hole's_images_already_included_eV": -0.01}}, {"line": "Mo 3d5/2", "atom": "Mo8", "which_is": "surface Mo bonded to O and 10 Mo, and to O of the species", "atoms_like_it_with_itself": 1, "bond_lengths_ang": {"O": [2.05], "Mo": "2.56 to 3.22", "species O": [2.34]}, "height_over_the_clean_face's_outermost_heavy_atom_ang": -1.0, "binding_energy_eV": {"r²SCAN": 228.23, "RPBE": 228.17, "PBEsol": 228.18}, "shifts": [{"from": "the substrate's own line", "eV": {"r²SCAN": 0.34, "RPBE": 0.28, "PBEsol": 0.28}, "initial-state_part_in_r²SCAN_eV": 0.47, "final-state_part_in_r²SCAN_eV": -0.13}], "in_r²SCAN": {"bader_charge_without_and_with_the_hole_e": [0.57, 0.14], "correction_for_the_hole's_images_already_included_eV": 0.0}}], "agreement_of_the_functionals": {"shifts_whose_sign_they_agree_on": 6, "shifts_whose_sign_they_disagree_on": 0, "other_shifts_within_0.1_eV_of_zero_in_one_or_more": 1, "their_mean_span": "0.10 eV, or 16% of the shifts' mean size"}, "clean_face's_top_atoms'_binding_energies_in_r²SCAN_eV": ["O bonded to 3 Mo, 0.0 Å deep: 530.12", "Mo bonded to 2 O and 10 Mo, 1.1 Å deep: 228.29", "Mo bonded to O and 10 Mo, 1.2 Å deep: 228.05", "Mo bonded to 14 Mo, 3.4 Å deep: 228.01"], "structure": {"about": "In Å, with z along the outward normal. The atoms with lines are numbered, and the rest of the species and the slab's nearest atoms follow.", "cell_ang": [[10.891, 0.0, 0.0], [-3.63, 10.268, 0.0], [0.0, 0.0, 22.0]], "atoms": ["Al1 0.00 0.00 0.00", "O2 0.87 1.47 -0.85", "C3 1.27 2.58 0.06", "C4 -1.42 0.40 1.28", "C5 0.10 3.38 0.57", "Mo6 -0.36 1.41 -2.78", "O7 -0.85 -0.34 -1.61", "Mo8 2.20 1.36 -2.77", "H -2.15 1.12 0.90", "H -1.08 0.75 2.26", "H -1.96 -0.54 1.46", "C 1.37 -1.31 0.51", "H 2.29 -1.32 -0.09", "H 0.98 -2.33 0.51", "H 1.69 -1.09 1.54", "C 2.11 1.99 1.17", "H 2.56 2.80 1.75", "H 2.91 1.37 0.77", "H 1.51 1.40 1.86", "H 1.92 3.23 -0.53", "H -0.47 3.85 -0.24", "H -0.59 2.79 1.16", "H 0.49 4.19 1.20", "O -1.86 2.29 -1.72", "O 3.67 2.29 -1.68", "Mo 0.49 -1.26 -2.89", "Mo -2.35 -1.08 -2.92", "O 2.74 4.86 -1.75", "O -0.03 -2.88 -1.76", "Mo 3.09 -1.10 -2.92", "Mo 1.29 4.07 -2.97", "Mo -1.32 3.91 -2.87", "Mo 0.49 2.65 -5.09", "Mo 1.38 0.11 -5.10", "Mo -1.33 0.08 -5.06", "Mo 3.22 2.66 -5.04", "Mo 5.05 1.34 -2.85", "Mo -3.23 1.43 -2.92", "O -2.73 4.86 -1.74", "O 4.55 -0.29 -1.73", "Mo 4.14 3.89 -2.86", "Mo -2.22 2.65 -5.06", "Mo 4.11 0.11 -5.05"]}, "run_times": ["the ground state of a slab in VASP, in PBEsol and then RPBE and then r²SCAN (92 atoms): 3,747 s on 16 vCPUs (AMD EPYC).", "a core hole of a slab in VASP, in PBEsol and then RPBE and then r²SCAN, 8 runs (92 atoms): 2,229 to 6,655 s each on 16 vCPUs (AMD EPYC, Intel Xeon)."]}